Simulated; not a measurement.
{"formula": "Ni3AgSb8", "space_group": "R-3", "property": "relaxed structure and formation energy", "method": {"name": "r²SCAN", "program": "dft", "known_error": "On compounds other than oxides and halides in our tests, it missed measured formation enthalpies by 0.06 eV per atom and volumes by 1.6% on average. Its competing phases and elements may have used any of our builds. Put on one zero, their energies agreed within 0.13 meV per atom in nine of ten, but about one magnetic run in fifty ended in another state."}, "notes": ["A learned potential took the relaxation's first steps, and DFT finished it. No distortion of lower symmetry was looked for, except any that an order of spins or orbitals brings, so the crystal may be unstable against one.", "The values with spin–orbit coupling rest on a further run, with no atom moved. All the others leave it out.", "The hull is built from a list of measured and predicted phases of these elements, in the same method. Most of those were relaxed by a learned potential and then loosely by DFT, which in a few left the potential's cell as it was.", "In our tests the cohesive energies of 22 transition metals missed by 0.4 eV per atom on average, and a compound carries its elements' errors in proportion.", "The states at the Fermi level are averaged over about 0.1 eV.", "A label such as Sb1 counts that element's sites, in the structure's order.", "The formation energy is relative to ferromagnetic fcc Ni, fcc Ag and rhombohedral Sb.", "Our list of phases has no other structure of this formula, so none was compared."], "values": {"formation_energy_eV_per_atom": -0.077, "energy_above_hull_meV_per_atom": 68, "cohesive_energy_eV_per_atom": 3.18, "band_gap_eV": 0.0, "states_at_fermi_level_per_eV_per_atom": 0.32, "unenhanced_sommerfeld_coefficient_mJ_per_K2_per_mol_of_atoms": 0.74, "density_g_per_cm3": 8.01, "volume_Å3_per_atom": 21.74, "magnetic_order": "none", "formation_energy_with_spin_orbit_eV_per_atom": -0.075, "band_gap_with_spin_orbit_eV": 0.0, "states_at_fermi_level_with_spin_orbit_per_eV_per_atom": 0.32, "dimensions_of_bonding": 3, "is_polar": false, "nearest_neighbours_Å": {"Ni–Sb": 2.56, "Ag–Sb": 2.81}, "neighbours": {"Ni": "6 Sb (2 at 2.56, 2 at 2.57 and 2 at 2.65 Å) [octahedron, angles 84 to 96°]", "Ag": "6 Sb at 2.81 Å [octahedron, angles 84 to 96°]", "Sb1": "3 Ni at 2.65 Å and 1 Sb at 2.89 Å", "Sb2": "2 Ni at 2.56 and 2.57 Å, 1 Ag at 2.81 Å and 1 Sb at 2.86 Å"}, "lowest_mixture_of_other_formulas": [{"formula": "NiSb2", "space_group": "Pnnm", "share_of_atoms": 0.75, "formation_energy_eV_per_atom": -0.193, "structure_is_from": "the Materials Project"}, {"formula": "Sb", "share_of_atoms": 0.167}, {"formula": "Ag", "share_of_atoms": 0.083}], "energy_above_that_mixture_meV_per_atom": 68}, "structure": {"cell": {"a": 9.067, "c": 10.994}, "sites": [["Ni", "9d", 0.5, 0, 0.5], ["Ag", "3b", 0, 0, 0.5], ["Sb", "6c", 0, 0, 0.1313], ["Sb", "18f", 0.0072, 0.2697, 0.6301]], "relaxed_in": "r²SCAN", "before_relaxation": {"source": "a calculated one, made by putting other elements into a structure from the Materials Project or the Crystallography Open Database and relaxing it with the learned potential PET-OMat", "space_group": "R-3", "cell": {"a": 9.143, "c": 11.002}, "sites": [["Ni", "9d", 0.5, 0, 0.5], ["Ag", "3b", 0, 0, 0.5], ["Sb", "6c", 0, 0, 0.1336], ["Sb", "18f", 0.008, 0.2726, 0.6303]]}}, "notes_on_the_results": {"notes": ["No lower state came from starting with parallel or opposed spins."]}, "run_times": {"relaxation_and_ground_state": ["The learned potential PET-OMat, first guess at the structure, which DFT may not use (12 atoms): 7 s on 4 vCPUs (Intel Xeon).", "r²SCAN single point, 7 runs: from 14 s (12 atoms, 54 k-points, spin-polarised) to 64 s (12 atoms, 128 k-points, spin-polarised, light settings) on 4 vCPUs (Intel Xeon), summing to 4.0 min.", "r²SCAN single point, 2 runs (light settings): 2 s (12 atoms, 128 k-points) and 4 s (24 atoms, 4×4×4 k-mesh, spin-polarised) on one H100 GPU.", "r²SCAN relaxation (12 atoms, 160 k-points, 5 steps): 4 s on one H100 GPU.", "r²SCAN single point with band energies (12 atoms, 196 k-points, bands at 148 k-points): 3 s on one H100 GPU.", "r²SCAN single point with density of states (12 atoms, 81 k-points, 648-point k-mesh for the density of states): 49 s on 4 vCPUs (Intel Xeon Platinum 8375C).", "r²SCAN+SOC single point with density of states (12 atoms, 81 k-points, 648-point k-mesh for the density of states): 45 s on 16 vCPUs (AMD EPYC).", "Together these used 32 vCPU-minutes and 13 s of an H100."]}}